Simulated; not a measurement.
{"fragment": "RhCl(CO)2", "formula": "RhC2O2Cl", "covered_by": "O*, 6 in the cell, or 6.0 a nm²", "face": "Rh(111)", "about": "Part of a network of reactions for the thermal atomic layer deposition of Rh on itself. The slab was cut from the crystal at rev-vdW-DF2's lattice (a = 3.811 Å), and is 6.6 Å thick, with its lowest 50% of atoms held. In rev-vdW-DF2's tests of this slab with Cl, CO and an adatom, a finer k-mesh than the energies' moved an energy of adsorption by up to 0.01 eV (0.6%), a wider cell (where the site was the same) by 0.04 eV (2.1%), and more held layers by 0.06 eV (3.0%), where the percentages are of those energies' mean size. The clean slab has no moment in rev-vdW-DF2, but r²SCAN+rVV10 has a magnetic state that is 3 meV an atom lower, which isn't used.", "method": "Plane-wave PAW DFT in our DFT code. rev-vdW-DF2 made the structures and vibrations, from starts that learned potentials proposed, and r²SCAN+rVV10, optB88-vdW and RPBE are single points on those structures. optB88-vdW is close kin to rev-vdW-DF2, so their agreement shows little. RPBE has no dispersion, so it binds large fragments too weakly, to the slab and to each other. A star marks what is adsorbed. Energies are electronic, with no zero-point energy unless they say so. PET-MAD ran with D3 dispersion. The slab is Rh64, with its lowest 32 atoms held, in a cell of 1.01 nm² by 25 Å, with a dipole correction. Its k-mesh is 2×2 shifted for structures and 3×3 shifted for energies, which are extrapolated from a Gaussian smearing of 0.2 eV. Each energy had a search for lower electronic states. rev-vdW-DF2's also tested for a magnet, and the other methods have spin only where it found one. In a bond or a structure the slab's atoms are marked (s) and the layer's (l), and z is from the slab's highest atom under the layer alone. Atoms count as bonded within 1.22 times the sum of their covalent radii plus 0.1 Å, and hollows of different stacking aren't told apart. Wavenumbers are with the slab held still, so by the reduced mass the stretch of a bond to one of its atoms is too low, by up to about half where that atom is much the lighter. The layer is held still too, so the stretch of a heavy atom's bond to one of its light atoms can be several times too low. The layer's copies are spectators, and whatever the equation names is added to them. Every structure has that same count, which stay whole on the slab but are arranged anew, and its energy is taken against the layer alone, as its own search arranged it, which needn't be the lowest way. What is added can squeeze the spectators into the rest of a small cell, which can cost more than on a wide face at this coverage. Only a metal atom that is added, bare or in a complex, may bond to spectators, and not if one of its ligands is their like. Any other bond to one counts as another species, and so as another step. Whether such a layer would form, or last at a process's temperature, isn't tested here.", "the_layer_alone_in_rev-vdW-DF2": {"copies_by_their_bonds": {"O to 3 Rh": 6}}, "known_errors": ["Against 9 binding energies of H, O and small molecules on Ru, Rh and Ir, derived from measurements, the mean absolute error was 0.33 eV (29% of the mean size) in rev-vdW-DF2, 0.49 (43%) in r²SCAN+rVV10, 0.33 (29%) in optB88-vdW and 0.29 (25%) in RPBE. In rev-vdW-DF2, all of them were too strong. RPBE's error is mostly that of NH₃ and two alkanes, which it binds too weakly or not at all. In rev-vdW-DF2, 7 differences between them of over 0.2 eV (0.61 on average) were 25% off, and 100% had the right sign. So rev-vdW-DF2 missed our pass mark (0.2 eV and 25%, with differences under 50% off and 85% right in sign). Trends between faces are barely tested. No measured case had a halogen, a precursor or a large ligand, or was on Mo or a compound.", "In all 26 whole reactions that were checked against tabulated enthalpies (of metal halides, carbonyls and RuO₄), all four methods put the way from the gaseous precursor to the film too far uphill, by a mean 1.6 to 1.9 eV a molecule (47% to 57% of the mean size). Their spread doesn't show this error, and how it's shared among the steps is unknown.", "That check is of clean faces. Among spectators only two values were checked, water's binding among O on Ru and CO's barrier to burning among O on Rh (with 0.44 of a layer, against the measured 0.5), and the mean absolute error was 0.18 eV (20% of the mean size) in rev-vdW-DF2, 0.33 (37%) in r²SCAN+rVV10, 0.18 (21%) in optB88-vdW and 0.27 (30%) in RPBE. These are too few for a pass.", "A lower arrangement may exist. A fragment that is no step's reactant has seldom had such a start.", "Of 161 random states and tops on covered faces, a search twice as long from another seed found one lower by over 0.1 eV for 29 (18%), by 1.12 eV at most, and only a higher one for 25. It found one for 1 of the 2 that had none.", "In 14 random cases with no spin in the narrower cells, VASP's r²SCAN+rVV10 gave the saddles' heights over their two ends within 0.008 eV of this program's on average (1.0% of their mean size), and 0.04 eV at worst."], "search": "The learned potential PET-MAD relaxed 56 starts, and then 32 changes to the lowest. The starts brought the free molecule down onto the layer or into a hole in it, or took its poses from the clean face, so a lower form may lie behind a barrier. Another learned potential relaxed the lowest again. DFT relaxed 5 of the proposed structures.", "reaction": "RhCl(CO)2(g) → RhCl(CO)2*", "its_energy_eV": {"covered": {"rev-vdW-DF2": -2.5, "r²SCAN+rVV10": -2.94, "optB88-vdW": -2.62, "RPBE": -1.03, "range": "1.91 eV, 84% of their mean size (0.44 eV without RPBE)", "signs": "agree"}, "clean": {"rev-vdW-DF2": -3.58, "r²SCAN+rVV10": -4.14, "optB88-vdW": -3.53, "RPBE": -1.92}}, "rise_from_the_clean_face_eV": {"rev-vdW-DF2": 1.07, "r²SCAN+rVV10": 1.19, "optB88-vdW": 0.92, "RPBE": 0.89, "range": "0.30 eV, 29% of their mean size (0.27 eV without RPBE)", "signs": "agree"}, "entrance": "PET-MAD pressed the molecule through the layer onto the slab and lifted it off in several ways, and DFT relaxed only the highest point of the lowest one or two, with the height of its centre held and springs that keep its bonds from stretching far, which can raise it. A point whose layer then moved by over 0.8 Å is passed over, so the easiest way in may be lower. It lay 4.0 Å from the slab, and at -0.39 eV against the free molecule in rev-vdW-DF2. So no clear barrier over the gas was seen, but the potential may hide one further in.", "in_rev-vdW-DF2": {"bonded": "Rh to 1 Rh; Cl to 1 Rh; Rh to a spectator's O", "bonded_on_the_clean_face": "Rh to 3 Rh; C to 1 Rh (×2); Cl to 2 Rh", "bonds_to_the_slab_Å": {"Rh1–Rh(s)": [2.76], "Cl6–Rh(s)": [2.38]}, "own_bonds_Å": {"Rh1–C2": 1.85, "C2–O3": 1.15, "Rh1–C4": 1.86, "C4–O5": 1.15, "Rh1–Cl6": 2.37}, "bader_charge_e": 0.21, "bader_charges_e": {"Rh1": 0.66, "C2": 1.04, "O3": -1.07, "C4": 1.03, "O5": -1.08, "Cl6": -0.38}, "work_function_eV": {"the_layer_alone": 6.18, "with_it": 5.7}, "wavenumbers_cm-1": "36 39 55 88 95 109 117 148 225 283 409 425 464 478 492 579 2018 2069", "to_the_nearest_spectators_Å": ["Rh1–O(l) 2.10", "C4–O(l) 2.88", "Cl6–O(l) 3.17"], "structure_Å": "Rh1 0.00 0.00 2.57; C2 1.13 1.05 3.58; O3 1.86 1.73 4.17; C4 1.06 -1.47 3.03; O5 1.75 -2.29 3.43; Cl6 -1.40 1.89 2.25; Rh(s) 0.09 -0.30 -0.17; Rh(s) -1.29 1.97 -0.12; O(l) -1.29 -0.99 1.24; O(l) 0.12 -3.42 1.13; O(l) -3.90 3.48 1.13"}, "run_times": ["a search for a fragment's layers with the learned potential PET-MAD (84 atoms): 712 s on 16 vCPUs (AMD EPYC).", "anneals by molecular dynamics, and relaxations with a learned potential, and not DFT (70 atoms): 103 s on one shared H100.", "relaxations with a learned potential, and not DFT, 2 runs (70 to 76 atoms): 1 s each on one shared H100.", "rev-vdW-DF2 relaxation of a slab in our DFT code, 9 runs (70 to 76 atoms): 34 to 401 s each on 16 vCPUs (AMD EPYC, Intel Xeon).", "rev-vdW-DF2 single point on a slab in our DFT code, with a search for lower electronic states, 7 runs (70 to 76 atoms): 20 to 701 s each on 16 vCPUs (AMD EPYC, Intel Xeon).", "a search for a fragment's poses with the learned potential PET-MAD (70 atoms): 605 s on 16 vCPUs (AMD EPYC).", "a search for a fragment's poses among spectators with the learned potential PET-MAD (76 atoms): 846 s on 16 vCPUs (Intel Xeon).", "r²SCAN+rVV10 single point on a slab in our DFT code, with a search for lower electronic states, 4 runs (70 to 76 atoms): 111 to 293 s each on 16 vCPUs (AMD EPYC, Intel Xeon).", "optB88-vdW single point on a slab in our DFT code, with a search for lower electronic states, 4 runs (70 to 76 atoms): 43 to 173 s each on 16 vCPUs (AMD EPYC, Intel Xeon).", "RPBE single point on a slab in our DFT code, with a search for lower electronic states, 4 runs (70 to 76 atoms): 33 to 105 s each on 16 vCPUs (AMD EPYC, Intel Xeon).", "rev-vdW-DF2 force constants of an adsorbate by finite differences in our DFT code (76 atoms): 495 s on 16 vCPUs (AMD EPYC).", "rev-vdW-DF2 relaxation with a molecule's height held in our DFT code, with the learned potential PET-MAD choosing the steps, 2 runs (76 atoms): 192 to 622 s each on 16 vCPUs (AMD EPYC, Intel Xeon)."]}